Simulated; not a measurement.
{"formula": "Pd6AuSn", "space_group": "C2/m", "property": "Mössbauer parameters", "of": {"nucleus": "119Sn"}, "method": {"name": "r²SCAN", "program": "dft", "known_error": "In our tests its isomer shifts missed 27 measured ones by 0.12 mm/s on average, and its splittings were typically a quarter off, and too large for tin(II)."}, "notes": ["The parameters are for atoms at rest. Velocities are for the γ ray of 23.87 keV. The splitting has the sign of eQVzz, for the excited level's tabulated quadrupole moment Q of −132 mb (Stone, IAEA, INDC(NDS)-0833, 2021).", "The isomer shift is against CaSnO₃ or SnO₂, from the density at the nucleus by a straight line that is fitted to the measured shifts of 27 sites. How well it ranks similar crystals hasn't been tested.", "Spin–orbit coupling is left out, which can move the gradients at and beside Au and Sn. In our tests it moved some heavy elements' by next to nothing, and Bi's in Bi₂Se₃ by over half.", "Where the asymmetry is near 1, the signs and Vzz's axis say little."], "caution": "The crystal's structure or ground state is in some doubt; see the notes after the results.", "values": {"sites": {"Sn": {"isomer_shift_mm_per_s": 1.42, "quadrupole_splitting_mm_per_s": 0.16, "Vzz_1e21_V_per_m2": -1.69, "asymmetry": 0.82, "Vzz_axis": "at 21° to its shortest bond (to Pd)"}}}, "structure": {"cell": {"a": 8.742, "b": 4.05, "c": 8.013, "beta": 117.35}, "sites": [["Pd", "4i", 0.2472, 0, 0.8724], ["Pd", "4i", 0.2515, 0, 0.3756], ["Pd", "4i", 0.5007, 0, 0.2495], ["Au", "2a", 0, 0, 0], ["Sn", "2c", 0, 0, 0.5]], "relaxed_in": "r²SCAN", "starting_structure": "a guess, made by putting other elements into another crystal's structure, and relaxing or resizing it with learned potentials"}, "ground_state": {"method": "r²SCAN", "program": "dft", "energy_above_hull_meV_per_atom": 0, "magnetic_order": "none"}, "notes_on_the_results": {"notes": ["By Löwdin's projections, Sn's valence shell holds 1.31 s and 2.56 p electrons, of which the p orbital along the axis of Vzz holds 0.86 electrons, and the two across it 0.85 each on average. These counts move charge from anions to cations, so they compare only between sites with like neighbours, and to about 0.03 electron. In our tests an imbalance of under 0.2 electron followed the gradient poorly. In a few test crystals an s electron was worth about +3.6 mm/s of shift, and a p electron −0.4.", "The remaining notes are on the crystal's structure and ground state.", "Learned potentials relaxed some other structures of this formula and put them higher, and DFT didn't calculate them, so one may still be lower."]}, "run_times": {"this_property": ["r²SCAN single point with electric field gradients, 2 runs (8 atoms): 26 s (1,728 k-points) and 40 s (3,200 k-points) on 16 vCPUs (AMD EPYC).", "r²SCAN single point (8 atoms, 720 k-points): 16 s on 16 vCPUs (AMD EPYC).", "Together these used 22 vCPU-minutes."]}}